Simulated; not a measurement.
{"material": "amorphous SiO₂/largely crystalline HfO₂ with an oxide layer of 50% Na and 50% Tc, at 10.9×10¹⁴ cations/cm²", "family": "thinner and thicker dipole layers between amorphous silica and largely crystalline hafnia", "design": {"dopant": "Na", "codopant": "Tc", "share": 50, "cations": 12}, "added_cations_1e14_per_cm2": {"Na": 5.44, "Tc": 5.44}, "method": "Learned potentials made this structure. NEP89 quenched the two films, and PET-MAD relaxed them, and then, with every mass set to 25 u, melted the middle of the stack at 5000 K, held it at 3200 K for 4.5 ps, cooled it to 1400 K in 9 ps and then to 100 K, and relaxed it. r²SCAN at 500 eV (PAW, Γ point, dipole correction) then relaxed it for up to 12 steps, towards 0.12 eV/Å. Atoms tagged 0 stayed where the potentials put them, and those tagged 2 moved as one body. The undoped stacks' and crystalline oxides' values were calculated beforehand in the DFT code, with the same PAW files. A threshold shift is the vacuum step of a blank, which is the same stack with a layer of HfO₂, less this stack's. In trials with Tc alone, at eight cations a cell, no chain of bonds joined the silica to the hafnia in 8 of 11 cells. The shift of such a cell is that of two separate faces with the oxide between them, and not of a bonded gate stack. The blank's layer has as many cations as this one. What HSE06 adds to the blank is taken from a blank with eight. No cell was tested for whether bonds still join the silica to the hafnia.", "check_against_measurements": "At this dose the method failed its check. With La, Al and Y, mean shifts from the blank were 0.37 V off, where predicting no shift gives 0.29, though the three came out in the measured order. From the stack with no layer, which wasn't the check's zero, they were 0.20 V off. The measured values were interpolated or scaled from other doses, and the other elements and quantities are unchecked at this one. No measured shift was compared for Na. No measured shift was compared for Tc.", "limits": "There is no silicon channel, gate metal or fixed charge, and the layer was put at the interface by hand. The potentials have no explicit long-range electrostatics. PET-MAD's energies favour large dipoles more than r²SCAN's do, so it probably exaggerates differences between layers. The slab's free faces can set its gap. The melt's height is fixed by an assumed volume for each oxide, which the added thickness mostly repeats.", "note": "This is one small glass. Its step scatters from glass to glass by 0.6 to 1.2 V, depending on the layer, so only the mean of many is a prediction. A state's shares are as the DFT code divides it among the atoms, and another division would give other shares.", "zero_of_the_shifts": "The blank only adds HfO₂ to HfO₂, which should shift nothing, yet its vacuum step lies 0.41 ± 0.05 V from that of the stack with no layer, for an unknown cause. So the zero of these shifts is unsure by about that much, and those from the blank were mostly more negative than the measured ones.", "left_out_of_the_mean_because": "the gap was under 0.2 eV", "r2SCAN": {"vacuum_step_hafnia_less_silica_eV": 1.222, "slab_gap_eV": 0.051, "highest_filled_state_shares": {"O": 0.95, "Si": 0.0, "Hf": 0.05, "Na": 0.0, "Tc": 0.0}, "lowest_empty_state_shares": {"O": 0.48, "Si": 0.01, "Hf": 0.01, "Na": 0.0, "Tc": 0.5}, "threshold_shift_V": -3.309, "largest_force_left_eV_per_angstrom": 0.106, "dopants": {"Na": {"effective_coordination_number": 4.57, "oxygen_bond_angstrom": 2.376, "share_of_its_oxygens_on_Si": 0.38, "share_of_its_oxygens_on_Hf": 0.19}, "Tc": {"effective_coordination_number": 3.99, "oxygen_bond_angstrom": 1.725, "share_of_its_oxygens_on_Si": 0.04, "share_of_its_oxygens_on_Hf": 0.38}}, "Si_O_Si_bridges": 46, "oxygens_on_one_Si": 4, "O_O_bonds": 0}, "structure_from_the_learned_potentials": {"cell_angstrom": [10.5, 10.5, 32.0], "elements": "O O Si O Si O O O O O Si Si O O O O O O O Si O O Si O O O O O Si O O O O Si O Si O Si O O Si O O O Si O O O Si O Si Si Si Si Si O O O O O O O O O Si Si Si Si O Si O Si O O O Hf O O O O O O O Hf Hf O O O O O Hf Hf O O O O O O Hf Hf O O Hf O Hf O O Hf Hf O Hf Hf O O Hf O Hf O O Hf O O O O O O Hf O Hf O O Hf O O O Hf O Hf Hf O O Hf Hf O O O O Na Na Tc O O O Tc O Tc O O O O Na Tc O O O Na O O O O Na O O Na O O O O Tc Tc", "tags": "111011001000011111000100110010101011101010011011010000000011000001111111212212121112222111212211112111111221122112221222212122221122111211222112111111111111111111111111111111111111", "positions_angstrom": [[2.061, 3.492, 11.891], [10.229, 4.732, 9.466], [2.159, 0.618, 9.456], [2.556, 7.418, 8.648], [1.309, 2.041, 11.992], [7.906, 1.294, 13.199], [2.048, 0.667, 7.821], [3.734, 3.728, 5.887], [1.609, 9.577, 9.774], [0.396, 8.59, 7.603], [4.088, 7.032, 8.297], [5.14, 9.681, 6.768], [4.251, 5.845, 7.21], [2.005, 1.011, 12.935], [4.9, 10.392, 11.806], [8.022, 3.811, 12.378], [0.081, 7.445, 9.857], [0.842, 5.756, 11.61], [7.866, 5.01, 7.498], [4.957, 4.532, 6.572], [5.914, 10.472, 7.97], [8.251, 10.483, 9.233], [1.022, 4.642, 8.461], [4.654, 8.32, 7.507], [6.248, 1.442, 10.174], [4.857, 6.578, 9.641], [7.579, 8.41, 7.799], [7.849, 2.363, 8.237], [8.751, 2.366, 12.301], [9.134, 9.117, 5.726], [10.322, 2.41, 12.649], [1.551, 3.405, 7.549], [7.178, 4.224, 9.875], [1.189, 8.236, 8.951], [6.375, 8.897, 10.121], [10.165, 6.004, 10.52], [4.926, 7.823, 11.984], [7.139, 3.821, 8.317], [3.517, 5.616, 11.722], [9.204, 5.132, 5.355], [2.167, 4.912, 11.174], [6.347, 9.361, 5.693], [3.873, 10.435, 6.095], [2.242, 4.865, 9.534], [5.836, 9.11, 11.64], [7.524, 7.031, 5.612], [6.142, 5.577, 11.802], [1.145, 1.506, 10.396], [2.306, 0.413, 6.237], [3.662, 1.013, 9.863], [7.704, 5.474, 5.95], [7.001, 9.549, 8.793], [0.225, 5.644, 5.743], [2.143, 3.384, 6.007], [7.676, 8.526, 6.173], [5.615, 3.677, 7.788], [6.231, 4.824, 5.543], [2.024, 1.841, 5.504], [4.653, 2.464, 12.056], [8.783, 1.905, 10.747], [0.423, 7.21, 5.287], [0.58, 5.734, 7.336], [1.295, 9.807, 5.571], [1.266, 4.502, 5.178], [0.193, 8.676, 6.011], [4.859, 6.391, 11.254], [7.509, 4.898, 11.295], [7.742, 1.492, 9.606], [8.672, 6.04, 11.114], [8.184, 10.188, 13.414], [3.732, 5.928, 14.798], [4.827, 1.342, 11.003], [9.175, 6.865, 24.987], [5.886, 7.651, 20.269], [7.426, 9.617, 26.761], [5.678, 8.328, 26.381], [2.244, 8.013, 20.982], [2.18, 4.345, 24.798], [0.277, 9.599, 18.612], [3.93, 1.935, 26.82], [9.47, 5.304, 21.037], [3.636, 0.318, 23.149], [8.103, 8.559, 17.71], [9.182, 3.086, 26.385], [0.427, 0.501, 25.287], [5.684, 4.336, 24.801], [0.431, 1.935, 26.814], [7.814, 0.39, 23.057], [2.859, 9.7, 18.647], [7.455, 2.958, 22.795], [9.176, 8.329, 26.38], [9.258, 9.394, 22.693], [3.923, 9.619, 26.755], [7.427, 7.177, 26.808], [1.505, 0.671, 16.712], [5.342, 5.102, 21.009], [3.865, 5.518, 23.152], [9.564, 0.133, 21.007], [7.427, 5.746, 25.281], [7.609, 1.47, 21.411], [9.216, 8.097, 20.971], [9.232, 2.646, 21.036], [3.853, 6.391, 21.264], [0.454, 0.249, 23.108], [5.776, 4.098, 22.674], [3.925, 7.179, 26.807], [3.927, 4.374, 26.753], [3.854, 1.514, 21.563], [8.841, 9.399, 19.556], [0.423, 9.62, 26.752], [3.926, 5.748, 25.281], [9.121, 4.217, 22.643], [7.414, 5.405, 23.168], [7.432, 1.933, 26.822], [3.928, 0.501, 25.293], [0.429, 4.376, 26.749], [2.165, 7.688, 18.909], [5.681, 9.587, 24.803], [2.178, 6.867, 24.983], [5.682, 3.083, 26.388], [2.18, 1.615, 24.999], [8.637, 3.577, 17.832], [5.677, 6.861, 24.991], [0.41, 5.531, 23.168], [2.175, 9.591, 24.797], [9.18, 4.34, 24.798], [2.18, 3.087, 26.383], [5.681, 1.612, 25.006], [2.166, 9.421, 22.594], [2.073, 0.231, 21.059], [9.178, 1.616, 25.001], [7.429, 0.498, 25.294], [6.754, 1.971, 16.566], [7.954, 7.016, 15.374], [4.829, 10.171, 20.971], [2.176, 8.331, 26.377], [7.79, 9.84, 15.049], [0.337, 6.684, 21.381], [0.427, 5.75, 25.276], [7.432, 4.373, 26.756], [9.172, 9.59, 24.801], [0.502, 1.635, 21.485], [2.172, 4.104, 22.748], [0.428, 7.18, 26.803], [2.23, 2.726, 21.163], [3.316, 1.69, 18.473], [7.095, 9.273, 12.631], [4.022, 3.907, 13.522], [0.534, 0.465, 14.516], [3.498, 3.042, 17.353], [9.664, 9.808, 13.124], [4.028, 8.722, 14.781], [7.183, 9.971, 20.484], [8.496, 8.469, 15.998], [9.444, 1.528, 16.092], [1.553, 0.365, 18.374], [0.553, 6.719, 19.274], [3.653, 2.527, 15.718], [10.166, 8.538, 15.863], [7.113, 8.499, 22.608], [10.094, 9.92, 10.953], [8.293, 2.003, 17.26], [0.41, 3.004, 22.947], [4.869, 3.948, 17.768], [0.451, 8.233, 22.832], [10.476, 4.405, 19.123], [5.255, 7.181, 16.728], [2.113, 4.013, 17.512], [2.079, 5.422, 21.224], [3.989, 2.997, 22.936], [5.8, 5.727, 18.796], [4.379, 8.124, 22.424], [8.359, 0.88, 18.624], [3.975, 0.675, 13.82], [5.73, 2.195, 21.105], [3.654, 6.535, 19.217], [2.45, 7.522, 16.781], [0.732, 1.679, 19.194], [3.87, 7.334, 15.756], [5.806, 8.815, 21.512]]}, "structure_after_r2SCAN": {"cell_angstrom": [10.5, 10.5, 32.0], "elements": "O O Si O Si O O O O O Si Si O O O O O O O Si O O Si O O O O O Si O O O O Si O Si O Si O O Si O O O Si O O O Si O Si Si Si Si Si O O O O O O O O O Si Si Si Si O Si O Si O O O Hf O O O O O O O Hf Hf O O O O O Hf Hf O O O O O O Hf Hf O O Hf O Hf O O Hf Hf O Hf Hf O O Hf O Hf O O Hf O O O O O O Hf O Hf O O Hf O O O Hf O Hf Hf O O Hf Hf O O O O Na Na Tc O O O Tc O Tc O O O O Na Tc O O O Na O O O O Na O O Na O O O O Tc Tc", "tags": "111011001000011111000100110010101011101010011011010000000011000001111111212212121112222111212211112111111221122112221222212122221122111211222112111111111111111111111111111111111111", "positions_angstrom": [[2.126, 3.489, 11.827], [10.233, 4.718, 9.469], [2.176, 0.616, 9.448], [2.556, 7.418, 8.648], [1.359, 2.054, 11.93], [7.98, 1.272, 13.157], [2.048, 0.667, 7.821], [3.734, 3.728, 5.887], [1.616, 9.579, 9.766], [0.396, 8.59, 7.603], [4.088, 7.032, 8.297], [5.14, 9.681, 6.768], [4.251, 5.845, 7.21], [2.087, 0.981, 12.79], [4.944, 10.438, 11.804], [8.04, 3.8, 12.363], [0.093, 7.427, 9.844], [0.853, 5.74, 11.607], [7.866, 5.01, 7.498], [4.957, 4.532, 6.572], [5.914, 10.472, 7.97], [8.261, 10.484, 9.204], [1.022, 4.642, 8.461], [4.654, 8.32, 7.507], [6.26, 1.438, 10.138], [4.886, 6.593, 9.628], [7.579, 8.41, 7.799], [7.849, 2.363, 8.237], [8.806, 2.368, 12.279], [9.134, 9.117, 5.726], [10.381, 2.45, 12.559], [1.551, 3.405, 7.549], [7.178, 4.234, 9.87], [1.189, 8.236, 8.951], [6.399, 8.917, 10.134], [10.177, 5.997, 10.522], [4.951, 7.851, 11.965], [7.139, 3.821, 8.317], [3.528, 5.66, 11.695], [9.204, 5.132, 5.355], [2.192, 4.923, 11.16], [6.347, 9.361, 5.693], [3.873, 10.435, 6.095], [2.247, 4.892, 9.516], [5.863, 9.146, 11.659], [7.524, 7.031, 5.612], [6.146, 5.574, 11.802], [1.153, 1.539, 10.326], [2.306, 0.413, 6.237], [3.681, 0.998, 9.845], [7.704, 5.474, 5.95], [7.001, 9.549, 8.793], [0.225, 5.644, 5.743], [2.143, 3.384, 6.007], [7.676, 8.526, 6.173], [5.615, 3.677, 7.788], [6.231, 4.824, 5.543], [2.024, 1.841, 5.504], [4.7, 2.532, 11.977], [8.801, 1.906, 10.721], [0.423, 7.21, 5.287], [0.58, 5.734, 7.336], [1.295, 9.807, 5.571], [1.266, 4.502, 5.178], [0.193, 8.676, 6.011], [4.88, 6.422, 11.243], [7.521, 4.897, 11.292], [7.755, 1.488, 9.594], [8.681, 6.038, 11.113], [8.277, 10.17, 13.362], [4.367, 6.328, 14.498], [4.846, 1.361, 10.972], [9.61, 7.059, 24.631], [6.282, 7.896, 19.868], [7.86, 9.812, 26.404], [6.112, 8.523, 26.025], [2.731, 8.224, 20.661], [2.614, 4.539, 24.441], [0.875, 9.681, 18.406], [4.364, 2.129, 26.463], [9.932, 5.485, 20.665], [4.03, 0.514, 22.766], [8.566, 8.35, 17.531], [9.616, 3.28, 26.029], [0.861, 0.695, 24.93], [6.118, 4.531, 24.444], [0.866, 2.129, 26.458], [8.253, 0.577, 22.7], [3.461, 9.945, 18.349], [7.888, 3.151, 22.474], [9.61, 8.524, 26.023], [9.689, 9.573, 22.362], [4.357, 9.813, 26.399], [7.861, 7.371, 26.451], [1.958, 0.771, 16.492], [5.785, 5.302, 20.646], [4.302, 5.717, 22.785], [10.007, 0.308, 20.636], [7.862, 5.94, 24.924], [8.012, 1.676, 21.099], [9.65, 8.254, 20.634], [9.629, 2.821, 20.662], [4.304, 6.578, 20.922], [0.899, 0.449, 22.73], [6.215, 4.306, 22.328], [4.359, 7.373, 26.45], [4.362, 4.568, 26.396], [4.292, 1.747, 21.217], [9.288, 9.555, 19.249], [0.857, 9.814, 26.395], [4.36, 5.942, 24.924], [9.542, 4.417, 22.292], [7.851, 5.61, 22.787], [7.866, 2.127, 26.466], [4.362, 0.695, 24.937], [0.863, 4.57, 26.392], [2.635, 7.931, 18.618], [6.116, 9.782, 24.446], [2.612, 7.062, 24.627], [6.116, 3.277, 26.031], [2.614, 1.809, 24.642], [9.262, 3.555, 17.442], [6.111, 7.055, 24.634], [0.848, 5.724, 22.804], [2.609, 9.785, 24.441], [9.614, 4.534, 24.441], [2.615, 3.281, 26.027], [6.115, 1.806, 24.649], [2.554, 9.657, 22.249], [2.49, 0.427, 20.613], [9.612, 1.81, 24.645], [7.863, 0.692, 24.938], [7.251, 2.17, 16.149], [8.593, 6.967, 15.106], [5.343, 10.417, 20.705], [2.611, 8.525, 26.02], [8.039, 9.785, 15.015], [0.781, 6.864, 21.038], [0.861, 5.944, 24.919], [7.866, 4.568, 26.399], [9.606, 9.785, 24.444], [0.913, 1.846, 21.121], [2.596, 4.3, 22.398], [0.862, 7.374, 26.446], [2.651, 2.926, 20.82], [3.77, 2.004, 18.152], [7.124, 9.278, 12.644], [4.468, 4.134, 13.433], [0.819, 0.181, 14.378], [3.846, 3.341, 17.025], [9.73, 9.766, 12.974], [4.576, 9.132, 14.552], [7.64, 10.216, 20.046], [8.93, 8.432, 15.834], [9.881, 1.783, 15.378], [2.054, 0.497, 18.163], [1.036, 6.925, 18.922], [3.954, 2.79, 15.39], [10.575, 8.749, 15.698], [7.606, 8.689, 22.199], [10.098, 10.072, 10.839], [8.845, 2.08, 16.698], [0.823, 3.201, 22.582], [5.202, 4.3, 17.348], [0.886, 8.427, 22.481], [10.936, 4.626, 18.767], [5.849, 7.585, 16.463], [2.433, 4.26, 17.196], [2.53, 5.616, 20.862], [4.414, 3.199, 22.592], [6.257, 5.97, 18.503], [4.908, 8.294, 22.115], [9.018, 0.73, 17.815], [4.077, 0.963, 13.784], [6.156, 2.441, 20.764], [4.086, 6.726, 18.86], [3.011, 7.828, 16.461], [1.17, 1.849, 18.854], [4.461, 7.714, 15.489], [6.248, 9.0, 21.166]]}, "run_times": ["melt and quench of 2 cells with the learned potential PET-MAD, 64 runs (180 atoms): 3,535 to 6,091 s each on 4 vCPUs (AMD EPYC).", "r²SCAN relaxation, 128 runs (180 atoms): 208 to 1,401 s each on 16 vCPUs (AMD EPYC, Intel Xeon).", "HSE06 single point (180 atoms): 2,008 s on 16 vCPUs (AMD EPYC)."]}